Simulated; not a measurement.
{"conductor": "Cu (fcc)", "boundary": "Σ27 (115)[1-10] symmetric tilt boundary", "disorientation_deg": 31.6, "guest": "Cl", "series": ["The resistance that guests add to the Σ27 (115)[1-10] symmetric tilt boundary of Cu (fcc)", "The resistance that Cl adds to conductors' grain boundaries"], "method": "Landauer transmission at zero bias between two semi-infinite perfect crystals, from plane-wave PAW DFT in our DFT code, in r²SCAN, PBEsol and LAK (the meta-GGA of Lebeda, Aschebrock and Kümmel), all on one structure. The junction's potential comes from a slab of 162 atoms, with about 15 Å or more of each crystal, k-points that span 38 Å or more, a Gaussian smearing of 0.1 eV and no search for lower electronic states. Each crystal's potential comes from a bulk run of its own. The plane waves fade out smoothly around 450 eV in r²SCAN, 390 eV in PBEsol and 570 eV in LAK. The conductance per area, G, is averaged over the electrons' energies at 300 K, with the atoms at rest, and is summed over 495 inequivalent k-points in r²SCAN, which the program refined. With G₁ and G₂ the perfect crystals' ballistic conductances, the specific resistance is 1/G − (1/G₁ + 1/G₂)/2, a formula that takes the arriving electrons' directions to be randomised. 1 fΩ m² is 10⁻¹⁵ Ω m². Those sizes and methods are of the cell with 3.01 guests per nm². The clean boundary has the same cutoffs, in its own repeat.", "structure_found_by": "The clean boundary is flat, ordered and at 0 K. 4,129 trials on interatomic potentials, ranked by the learned potential PET-MAD, proposed its forms. r²SCAN relaxed the best in a periodic bicrystal, whose boundaries are about 12 Å apart, and this is the lowest that ended soundly, or the simplest that ties with it. It was then set between two perfect crystals at r²SCAN's lattice, which were held at the offset of that bicrystal's grains, and r²SCAN relaxed the 26 Å between them again, in a slab with about 7 Å or more of each. At 1.0 guests per nm², a learned potential proposed the guest's sites, r²SCAN relaxed 10 of them, and the lowest sound one was taken. Each denser cell starts from that site in a smaller repeat, with no new search, so it needn't be the lowest form at its coverage, and whether it would form wasn't calculated. Every cell was relaxed as a bicrystal with guests at one of its two boundaries, whose grains could part and slide, and then between perfect crystals as the clean one was. The guests are an ordered array, and not a random one. The dilute guest had no moment over 0.1 μB, so no cell has spin.", "tests": "On 15 ordered grain boundaries in 11 conductors, 25 Å of each crystal in the slab changed the resistance by at most 0.5%. Relaxing a region about 10 Å thicker around each of those boundaries changed its resistance by at most 2%. As a second code, SIESTA with TBtrans repeated 200 of our smaller ordered boundaries in PBEsol, on the same structures and by the same formula. Of those, 95 had a guest, and 183 were drawn at random. It gave no result on 2 more. Our DFT code's whole resistance differed from SIESTA's by a median 1.3%, and by at most 20%. In seven null tests, in which the guest was the host's own atom in a shaken supercell, the resistance came within 1.5% of the clean boundary's, and our margin for a real change is twice that. Without the refined run, what the guests add in the main method moved by a median 0.2% of the clean boundary's resistance, and by at most 3%, in 51 cells of 19 cases. A null test at copper's coherent twin was then 3.6% off, so without that run the margin is 7% at a boundary that reflects under a tenth.", "lab_check": "We found no usable measurement of what a known amount of an impurity adds to a boundary's resistance. On elemental metals' clean boundaries this method missed its lab check, as in earlier studies, since real polycrystals resisted up to several times as much.", "doubts": ["Some of these results are doubtful; see the notes after them."], "the_dilute_site": {"about": "In r²SCAN, PBEsol and RPBE, on r²SCAN's structures, scaled to each method's lattice, at a fixed length and at 0 K. A negative energy favours the boundary over the guest's lowest site in the bulk. In 20 tests, twice the area moved such an energy by about 0.04 eV on average (3 to 6% of the mean size), and by 0.2 eV at most. The lab check above isn't of these energies.", "sort": "in place of Cu", "distance_from_the_boundary's_plane_A": 1.33, "segregation_energy_eV": {"r²SCAN": -0.53, "PBEsol": -0.45, "RPBE": -0.44}}, "by_coverage": [{"guests_per_nm2": 1.0, "guests'_spacing_along_their_rows_and_between_those_A": [7.6, 13.2], "doubts": ["Some of these results are doubtful; see the notes after them."], "results": {"r²SCAN": {"specific_resistance_fOhm_m2": 0.255, "conductance_per_fOhm_m2": 0.8766, "perfect_crystal's_ballistic_conductance_per_fOhm_m2": 1.13, "percent_of_channels_reflected": 22.4, "program's_estimate_of_the_k_sum's_error_in_the_conductance_percent": 0.4}, "PBEsol": {"specific_resistance_fOhm_m2": 0.255, "conductance_per_fOhm_m2": 0.8788, "perfect_crystal's_ballistic_conductance_per_fOhm_m2": 1.13, "percent_of_channels_reflected": 22.4, "program's_estimate_of_the_k_sum's_error_in_the_conductance_percent": 0.5}, "LAK": {"specific_resistance_fOhm_m2": 0.259, "conductance_per_fOhm_m2": 0.8719, "perfect_crystal's_ballistic_conductance_per_fOhm_m2": 1.13, "percent_of_channels_reflected": 22.6, "program's_estimate_of_the_k_sum's_error_in_the_conductance_percent": 0.4}}, "clean_boundary's_specific_resistance_fOhm_m2": {"r²SCAN": 0.121, "PBEsol": 0.122, "LAK": 0.124}, "added_resistance_fOhm_m2": {"r²SCAN": 0.134, "PBEsol": 0.133, "LAK": 0.135}, "added_as_percent_of_the_clean": {"r²SCAN": 110, "PBEsol": 110, "LAK": 108}, "agreement": "All 3 methods with a value have it raise the resistance, by 108% to 110%.", "in_r²SCAN": {"guest's_neighbours_within_1.25_times_its_shortest_bonds_A": {"Cu": [2.37, 2.57, 2.57, 2.61, 2.61, 2.63, 2.84, 2.84, 3.02, 3.02, 3.06]}, "widening_over_the_clean_boundary_A": 0.34, "grains'_slide_from_the_start_A": 0.22, "largest_change_in_a_distance_under_3.5_A_from_the_start_A": 0.69, "guest's_Bader_charge_e": -0.59}, "notes_on_the_results": {"doubts": ["From its start at the searched site the grains slid by 0.2 Å, and neighbours' distances changed by up to 0.7 Å. So the boundary has changed its form, and the added resistance includes that.", "In r²SCAN and PBEsol and LAK this cell or the clean one lacks the second, refined self-consistent run, so their difference is less sure.", "An atom moved by 0.2 Å in the last relaxation, so this form differs from the bicrystal's."]}}, {"guests_per_nm2": 3.01, "guests'_spacing_along_their_rows_and_between_those_A": [2.5, 13.1], "doubts": ["Some of these results are doubtful; see the notes after them."], "results": {"r²SCAN": {"specific_resistance_fOhm_m2": 0.42, "conductance_per_fOhm_m2": 0.7662, "perfect_crystal's_ballistic_conductance_per_fOhm_m2": 1.13, "percent_of_channels_reflected": 32.2, "program's_estimate_of_the_k_sum's_error_in_the_conductance_percent": 0.4}, "PBEsol": {"specific_resistance_fOhm_m2": 0.405, "conductance_per_fOhm_m2": 0.7762, "perfect_crystal's_ballistic_conductance_per_fOhm_m2": 1.13, "percent_of_channels_reflected": 31.5, "program's_estimate_of_the_k_sum's_error_in_the_conductance_percent": 0.5}, "LAK": {"specific_resistance_fOhm_m2": 0.432, "conductance_per_fOhm_m2": 0.7577, "perfect_crystal's_ballistic_conductance_per_fOhm_m2": 1.13, "percent_of_channels_reflected": 32.8, "program's_estimate_of_the_k_sum's_error_in_the_conductance_percent": 0.4}}, "clean_boundary's_specific_resistance_fOhm_m2": {"r²SCAN": 0.121, "PBEsol": 0.122, "LAK": 0.124}, "added_resistance_fOhm_m2": {"r²SCAN": 0.298, "PBEsol": 0.284, "LAK": 0.308}, "added_as_percent_of_the_clean": {"r²SCAN": 246, "PBEsol": 234, "LAK": 248}, "agreement": "All 3 methods with a value have it raise the resistance, by 234% to 248%.", "in_r²SCAN": {"guest's_neighbours_within_1.25_times_its_shortest_bonds_A": {"Cu": [2.4, 2.42, 2.46], "Cl": [2.53, 2.53]}, "widening_over_the_clean_boundary_A": 0.46, "grains'_slide_from_the_start_A": 0.01, "largest_change_in_a_distance_under_3.5_A_from_the_start_A": 0.98, "guest's_Bader_charge_e": -0.48}, "notes_on_the_results": {"doubts": ["From its start at the searched site the grains slid by 0.0 Å, and neighbours' distances changed by up to 1.0 Å. So the boundary has changed its form, and the added resistance includes that.", "In r²SCAN and PBEsol and LAK this cell or the clean one lacks the second, refined self-consistent run, so their difference is less sure."]}}], "the_boundary": {"about": "In r²SCAN, for the clean boundary in the periodic bicrystal. A bond joins atoms within 3.05 Å. An atom is disturbed if its neighbours lie, as a root mean square, over a tenth of the shortest bond from their places in either grain. The grains are distorted even in their middles, so the bicrystal's two boundaries interact. ", "lattice_constants_A": [3.576, 3.576, 3.576], "energy_J_m2": 0.767, "excess_volume_A3_per_A2": 0.1, "repeat's_area_A2": 33.2, "the_boundary's_plane_is": "a glide plane", "disturbed_atoms_per_nm2": 72.3, "net_bonds_missing_per_nm2": 6.0, "shortest_distances_A": {"bicrystal": {"Cu–Cu": 2.41}, "bulk": {"Cu–Cu": 2.53}}}, "structure_at_3.01_guests_per_nm2": {"guest's_place_among_the_atoms_between_counted_from_0": 32, "repeat_in_the_plane_A": [[2.5284, 0.0, 0.0], [0.0, 13.1378, 0.0]], "lower_crystal": {"fills_the_heights_below_A": -0.245, "vectors_A": [[-2.5284, 0.0, 0.0], [1.2642, -6.5689, 0.0], [0.0, 2.4329, 0.6881]], "atoms_A": [["Cu", -0.02, 3.435, 6.292]]}, "atoms_between_A": [["Cu", 2.508, 7.817, 0.096], ["Cu", 1.244, 1.246, 0.096], ["Cu", 2.508, 10.254, 0.794], ["Cu", 1.244, 3.675, 0.781], ["Cu", 2.508, 12.688, 1.478], ["Cu", 1.244, 6.11, 1.465], ["Cu", 2.508, 1.976, 2.162], ["Cu", 1.244, 8.551, 2.157], ["Cu", 2.509, 4.402, 2.838], ["Cu", 1.244, 10.996, 2.862], ["Cu", 2.509, 6.837, 3.514], ["Cu", 1.244, 0.287, 3.552], ["Cu", 2.509, 9.29, 4.214], ["Cu", 1.244, 2.703, 4.234], ["Cu", 2.509, 11.739, 4.934], ["Cu", 1.244, 5.124, 4.889], ["Cu", 2.509, 1.019, 5.639], ["Cu", 1.244, 7.571, 5.551], ["Cu", 1.244, 10.034, 6.266], ["Cu", 2.509, 3.425, 6.307], ["Cu", 2.509, 5.863, 6.923], ["Cu", 1.244, 12.458, 7.025], ["Cu", 2.509, 8.32, 7.573], ["Cu", 1.245, 1.733, 7.754], ["Cu", 2.509, 10.719, 8.359], ["Cu", 1.244, 4.198, 8.36], ["Cu", 1.244, 6.639, 8.933], ["Cu", 2.509, 13.09, 9.104], ["Cu", 1.245, 8.922, 9.648], ["Cu", 2.509, 2.61, 9.79], ["Cu", 2.509, 5.124, 10.385], ["Cu", 1.245, 11.202, 10.487], ["Cl", 2.506, 0.728, 11.379], ["Cu", 1.245, 7.14, 11.445], ["Cu", 2.509, 9.334, 11.743], ["Cu", 1.245, 3.59, 11.802], ["Cu", 2.509, 11.8, 12.633], ["Cu", 2.509, 5.486, 12.899], ["Cu", 1.245, 9.933, 13.747], ["Cu", 2.509, 2.905, 13.794], ["Cu", 1.245, 7.391, 14.052], ["Cu", 1.245, 0.577, 14.119], ["Cu", 1.245, 4.837, 14.945], ["Cu", 2.509, 11.647, 15.066], ["Cu", 2.509, 9.018, 15.651], ["Cu", 1.245, 2.415, 15.814], ["Cu", 2.509, 6.606, 16.222], ["Cu", 1.245, 0.064, 16.518], ["Cu", 2.509, 4.192, 17.049], ["Cu", 1.245, 10.729, 17.057], ["Cu", 1.245, 8.289, 17.7], ["Cu", 2.509, 1.756, 17.86], ["Cu", 1.245, 5.902, 18.372], ["Cu", 2.509, 12.416, 18.503], ["Cu", 1.245, 3.481, 19.139], ["Cu", 2.509, 9.986, 19.118], ["Cu", 2.509, 7.579, 19.79], ["Cu", 1.245, 0.999, 19.87], ["Cu", 2.509, 5.172, 20.479], ["Cu", 1.245, 11.686, 20.535], ["Cu", 2.509, 2.723, 21.195], ["Cu", 1.245, 9.268, 21.196], ["Cu", 2.509, 0.266, 21.905], ["Cu", 1.245, 6.852, 21.872], ["Cu", 2.509, 10.969, 22.588], ["Cu", 1.245, 4.424, 22.554], ["Cu", 2.509, 8.541, 23.263], ["Cu", 1.245, 1.983, 23.257], ["Cu", 2.509, 6.115, 23.942], ["Cu", 1.245, 12.681, 23.958], ["Cu", 2.509, 3.685, 24.625], ["Cu", 1.245, 10.243, 24.64], ["Cu", 2.509, 1.25, 25.324], ["Cu", 1.245, 7.811, 25.328]], "upper_crystal": {"fills_the_heights_above_A": 25.666, "vectors_A": [[2.5284, 0.0, 0.0], [-1.2642, 6.5689, 0.0], [0.0, -2.4329, 0.6881]], "atoms_A": [["Cu", -0.019, 10.003, 19.129]]}}, "notes_on_the_results": {"doubts": ["The bicrystal in which it was searched was distorted even in its grains' middles, so thicker grains may have another form."]}, "run_times": ["r²SCAN relaxation between two leads, in our DFT code (114 atoms): 21 s on one H200.", "r²SCAN relaxation of a bicrystal and its third vector, in our DFT code (216 atoms): 1,001 s on 32 vCPUs (Intel Xeon).", "r²SCAN relaxation of a bicrystal and its third vector, in our DFT code (216 atoms): 16 s on one H100.", "r²SCAN relaxation between two leads, in our DFT code, in which at least one calculation stopped for want of memory: 1,634 s on 32 vCPUs (Intel Xeon).", "r²SCAN relaxation between two leads, in our DFT code, 2 runs (114 to 330 atoms): 179 to 1,862 s each on 32 vCPUs (AMD EPYC, Intel Xeon).", "r²SCAN transmission in our DFT code, 2 runs (162 to 474 atoms): 106 to 742 s each on one H100.", "PBEsol transmission in our DFT code, 2 runs (162 to 474 atoms): 115 to 627 s each on one H100.", "LAK transmission in our DFT code, 2 runs (162 to 474 atoms): 130 to 1,131 s each on one H100.", "r²SCAN relaxation of a bicrystal and its third vector, in our DFT code, 2 runs (72 atoms): 69 to 250 s each on 16 vCPUs (AMD EPYC 9755, Intel Xeon 6975P-C).", "r²SCAN transmission in our DFT code (162 atoms): 1,429 s on 32 vCPUs (AMD EPYC).", "PBEsol transmission in our DFT code (162 atoms): 1,711 s on 32 vCPUs (AMD EPYC 9755).", "LAK transmission in our DFT code (162 atoms): 2,281 s on 32 vCPUs (AMD EPYC 9755)."]}